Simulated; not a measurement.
{"material": "amorphous As₂₆Si₂₃Te₅₁", "nominal_atomic_percent": {"As": 26.0, "Si": 23.0, "Te": 51.0}, "how_its_cells_were_made": "A learned potential (a NEP) cooled 6 melts of about 100 atoms (starting temperature 1200 K) at 0.7 K/ps, under 0.3 GPa, and another, PET-MAD, annealed them. VASP, in r²SCAN+rVV10 without spin, then relaxed each glass's atoms and volume at 0 K. The melts were cooled under a load, which was chosen to bring six trial glasses near their measured densities. So fast a quench leaves more disorder than a real glass has, and the composition may really crystallise or unmix.", "cell": "Number 2 of 6. One cell's values scatter about the glass's.", "atoms_in_the_cell": {"As": 26, "Si": 23, "Te": 51}, "structure": {"method": "A learned potential's quench, last relaxed in r²SCAN+rVV10 by our DFT code.", "cubic_cell_side_angstrom": 14.753, "positions_angstrom": {"As": [[8.48, 10.78, 6.77], [7.5, 3.64, 4.28], [6.4, 12.66, 4.73], [7.7, 8.42, 10.62], [14.4, 10.0, 5.53], [4.38, 13.2, 10.27], [7.41, 7.14, 8.57], [5.77, 4.84, 5.61], [1.04, 0.08, 13.24], [8.19, 3.49, 13.53], [7.09, 1.21, 1.42], [6.45, 3.42, 0.51], [9.46, 1.63, 2.12], [5.63, 13.34, 14.55], [6.47, 6.95, 2.33], [9.66, 4.04, 7.14], [14.34, 11.93, 7.06], [7.17, 10.33, 4.72], [4.51, 9.7, 1.62], [12.16, 9.16, 4.87], [11.7, 2.88, 13.69], [0.16, 2.14, 12.14], [14.08, 14.72, 0.21], [6.34, 1.51, 3.74], [0.58, 3.64, 14.16], [0.51, 14.44, 9.49]], "Si": [[13.57, 2.28, 0.29], [9.88, 3.23, 0.4], [6.5, 6.93, 4.73], [4.22, 12.04, 1.18], [6.12, 11.59, 13.04], [2.25, 12.81, 9.26], [10.79, 0.69, 13.54], [4.09, 2.24, 3.42], [14.44, 13.72, 11.64], [5.18, 5.38, 10.46], [4.04, 4.48, 4.01], [8.61, 5.08, 9.02], [1.77, 1.52, 10.44], [2.0, 5.05, 9.87], [7.49, 4.81, 2.17], [14.42, 8.95, 1.73], [11.39, 10.58, 3.11], [8.92, 8.5, 7.36], [10.71, 2.05, 8.0], [11.88, 13.7, 5.65], [5.34, 12.86, 6.86], [12.52, 4.79, 9.42], [10.04, 7.99, 10.94]], "Te": [[11.5, 1.44, 5.63], [9.26, 0.24, 8.95], [9.91, 5.43, 1.58], [10.36, 5.37, 10.94], [2.16, 7.41, 4.82], [8.22, 12.16, 11.84], [14.47, 6.15, 10.38], [6.7, 3.51, 9.57], [11.87, 13.72, 11.98], [4.04, 0.84, 11.35], [3.15, 1.75, 1.11], [8.04, 0.58, 6.46], [0.9, 0.52, 2.37], [9.31, 10.94, 14.42], [1.68, 4.53, 4.9], [7.64, 12.75, 1.33], [6.66, 11.51, 8.54], [5.2, 8.88, 5.66], [10.99, 8.94, 8.79], [0.48, 7.73, 14.41], [13.48, 5.57, 14.13], [0.33, 7.85, 6.9], [1.7, 12.17, 0.85], [9.55, 9.27, 2.08], [2.36, 1.47, 5.08], [14.31, 11.2, 11.84], [14.12, 13.18, 4.65], [3.33, 4.45, 11.97], [2.83, 12.32, 6.82], [9.05, 7.13, 5.2], [1.85, 3.03, 8.41], [4.02, 6.1, 2.08], [1.82, 9.98, 2.86], [3.91, 11.18, 11.93], [10.9, 14.47, 1.1], [11.16, 8.72, 12.98], [5.43, 0.58, 7.34], [4.09, 12.97, 3.53], [6.65, 9.45, 14.39], [10.17, 12.59, 4.11], [8.34, 0.93, 12.82], [13.14, 7.38, 3.21], [1.08, 10.56, 9.62], [3.66, 6.69, 8.87], [11.95, 12.71, 7.95], [11.93, 5.36, 7.05], [12.51, 2.3, 9.75], [13.03, 11.01, 1.2], [6.48, 6.68, 12.16], [13.77, 2.64, 2.77], [3.9, 8.59, 14.11]]}}, "density": {"method": "The volume that VASP's r²SCAN+rVV10 gave after the learned potential's quench.", "known_error": "It was about 4% under the measured density in 32 chalcogenide glasses and films.", "g_per_cm3": 4.71}, "thermal_conductivity": {"method": "Calculated by the harmonic theory of Allen and Feldman, in r²SCAN+rVV10 without spin, by our plane-wave PAW DFT code. That relaxed the cell's atoms again at its volume, to 0.003 eV/Å, and found its force constants by perturbation theory, at 300 eV and Γ. They were interpolated to 4×4×4 wavevectors, with the long-ranged forces of the Born charges. A mode's diffusivity sums its couplings to the others by the heat flux, and we gave that sum's delta function a Gaussian's standard deviation of 0.38 meV, which is four spacings of the lower half of the modes. The modes have Bose–Einstein statistics, and the structure is frozen at every temperature. Anharmonicity, the long free paths of sound waves, any electrons' heat and a film's interfaces are left out.", "known_error": "It usually reads low, and it failed its check on changes. For about 35 chalcogenide glasses and films at room temperature, it gave a median of about 0.75 of the measured value, and 0.6 to 1.15 for eight in ten. Most bulk selenides read about 0.7, as did Ge₂Sb₂Te₅, the best-measured film, while one laboratory's films and two Te-rich glasses mostly read high. It followed the changes among bulk Ge–Ga–Se glasses, but among like tellurides it did worse than assuming none. Other temperatures are unchecked, and many such glasses soften or crystallise below 600 K.", "at_300_k_w_per_m_k": 0.121, "along_x_y_and_z_at_300_k_w_per_m_k": [0.137, 0.12, 0.105], "by_temperature_w_per_m_k": {"100 K": 0.11, "150 K": 0.116, "200 K": 0.118, "250 K": 0.12, "300 K": 0.121, "400 K": 0.122, "500 K": 0.122, "600 K": 0.122}}, "dielectric_response": {"method": "Perturbation theory in r²SCAN+rVV10 by our DFT code, on one shifted k-point, with the ions' part from the harmonic modes at Γ. One soft mode can dominate that part in a cell.", "known_error": "These weren't checked against measurements, and defect levels in a quenched cell's gap can inflate them. In 99 chalcogenide cells the electronic constant was a median 6% above that of a method in VASP, and the static one 9%. In this cell, the program warned that the k-points may be too few for this response.", "electronic_dielectric_constant": 11.6, "static_dielectric_constant": 17.4, "mean_born_charges_e": {"As": -0.1, "Si": 1.78, "Te": -0.75}}, "run_times": ["r²SCAN+rVV10 relaxation, perturbation theory with a field and Allen–Feldman sums in our DFT code (100 atoms): 1,013 s on 16 vCPUs (AMD EPYC)."]}